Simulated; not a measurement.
{"material": "amorphous SiO₂/largely crystalline HfO₂ with an oxide layer of 75% Ti and 25% Sn", "family": "dipole layers between amorphous silica and largely crystalline hafnia", "design": {"dopant": "Sn", "codopant": "Ti", "share": 75}, "added_cations_1e14_per_cm2": {"Sn": 1.81, "Ti": 5.44}, "method": "Learned potentials made this structure. NEP89 quenched the two films, and PET-MAD relaxed them, and then, with every mass set to 25 u, melted the middle of the stack at 5000 K, held it at 3200 K for 4.5 ps, cooled it to 1400 K in 9 ps and then to 100 K, and relaxed it. r²SCAN at 500 eV (PAW, Γ point, dipole correction) then relaxed it for up to 12 steps, towards 0.12 eV/Å. Atoms tagged 0 stayed where the potentials put them, and those tagged 2 moved as one body. The undoped stacks' and crystalline oxides' values were calculated beforehand in the DFT code, with the same PAW files. A threshold shift is the vacuum step of a blank, which is the same stack with a layer of HfO₂, less this stack's.", "check_against_measurements": "This method missed its check: for six elements, differences between mean shifts were 0.32 V off, where 0.25 was allowed and predicting no change gives 0.44. That supports a large change's direction, and not its size. The other quantities are unchecked. No measured shift was compared for Sn. Measured with Ti alone, in other stacks: about +0.25 V for 1 nm of its oxide (Maeng et al., Applied Physics Letters 96, 082905, 2010).", "limits": "There is no silicon channel, gate metal or fixed charge, and the layer was put at the interface by hand. The potentials have no explicit long-range electrostatics. PET-MAD's energies favour large dipoles more than r²SCAN's do, so it probably exaggerates differences between layers. The slab's free faces can set its gap. The melt's height is fixed by an assumed volume for each oxide, which the added thickness mostly repeats.", "note": "This is one small glass. Its step scatters from glass to glass by 0.6 to 1.2 V, depending on the layer, so only the mean of many is a prediction. A state's shares are as the DFT code divides it among the atoms, and another division would give other shares.", "zero_of_the_shifts": "The blank only adds HfO₂ to HfO₂, which should shift nothing, yet its vacuum step lies 0.26 ± 0.05 V from that of the stack with no layer, for an unknown cause. So the zero of these shifts is unsure by about that much, and those from the blank were mostly more negative than the measured ones. This layer's mean shift is negative from the blank and positive from the stack with no layer, so the calculation doesn't show which way it moves a threshold.", "threshold_shift_of_all_cells_V": {"mean": -0.15, "standard_error": 0.065, "cells": 123, "mean_from_the_stack_with_no_layer": 0.126}, "r2SCAN": {"vacuum_step_hafnia_less_silica_eV": -0.974, "slab_gap_eV": 2.473, "highest_filled_state_shares": {"Si": 0.0, "O": 0.95, "Hf": 0.05, "Ti": 0.0, "Sn": 0.0}, "lowest_empty_state_shares": {"Si": 0.01, "O": 0.23, "Hf": 0.01, "Ti": 0.74, "Sn": 0.01}, "threshold_shift_V": -1.001, "largest_force_left_eV_per_angstrom": 0.1, "dopants": {"Sn": {"effective_coordination_number": 4.87, "oxygen_bond_angstrom": 1.984, "share_of_its_oxygens_on_Si": 0.7, "share_of_its_oxygens_on_Hf": 0.4}, "Ti": {"effective_coordination_number": 4.47, "oxygen_bond_angstrom": 1.893, "share_of_its_oxygens_on_Si": 0.33, "share_of_its_oxygens_on_Hf": 0.62}}, "Si_O_Si_bridges": 40, "oxygens_on_one_Si": 16, "O_O_bonds": 0}, "structure_from_the_learned_potentials": {"cell_angstrom": [10.5, 10.5, 29.0], "elements": "Si Si O O O Si O Si Si O O Si O O Si O O O O O O Si O O Si Si Si Si O O O Si O O O O Si O Si O O O O O Si O O O Si O O Si O Si O O Si O O O Si O Si O O O O O Si O Si O O O O Hf O Hf O Hf O O Hf O Hf Hf O O Hf O O O Hf O Hf O Hf O O O Hf O Hf O Hf Hf O Hf O O O O O O O O O O O O Hf O O O O Hf Hf O O Hf O O O Hf Hf Hf O Hf O O Hf O O O O O Ti O O Ti Ti Sn O Ti O O O Sn O O Ti O O O O O O Ti", "tags": "011011000100011110110110101111011001110111111100100100111010000011000100212111112222122221121212211111221112212111212121221212121222212221112211111111111111111111111111", "positions_angstrom": [[5.265, 9.789, 6.237], [7.522, 5.78, 9.271], [0.752, 4.416, 13.695], [4.364, 3.748, 6.642], [8.616, 5.269, 10.362], [1.24, 4.583, 12.14], [2.082, 4.79, 7.293], [4.171, 7.804, 8.251], [0.012, 1.104, 6.964], [6.11, 8.959, 11.418], [4.382, 6.175, 7.97], [0.307, 8.926, 5.973], [2.952, 1.602, 7.447], [0.57, 4.184, 17.645], [9.083, 9.014, 11.294], [8.525, 2.36, 12.612], [8.834, 5.239, 12.925], [5.263, 8.869, 7.615], [0.139, 3.561, 11.37], [6.234, 1.241, 12.268], [6.665, 4.502, 8.763], [5.446, 7.606, 10.882], [1.817, 2.94, 9.172], [0.81, 10.486, 6.076], [0.512, 10.399, 13.076], [8.231, 9.89, 6.21], [4.366, 7.146, 13.618], [8.861, 6.768, 13.446], [2.847, 4.501, 12.052], [3.72, 10.095, 12.388], [0.596, 0.721, 8.462], [5.832, 3.333, 14.746], [1.447, 0.937, 12.278], [3.448, 6.298, 5.601], [4.139, 8.991, 5.311], [8.371, 10.496, 11.254], [2.91, 0.737, 11.602], [7.38, 2.349, 10.236], [2.056, 1.378, 8.78], [4.986, 6.708, 12.182], [9.237, 8.346, 9.821], [6.335, 7.146, 16.766], [6.537, 6.796, 10.023], [4.403, 6.115, 14.864], [10.146, 4.79, 10.346], [3.673, 2.111, 11.828], [1.498, 8.148, 5.182], [10.365, 4.466, 8.769], [7.664, 1.437, 11.561], [6.758, 9.815, 5.551], [2.825, 8.132, 7.392], [6.146, 3.248, 9.652], [8.307, 6.558, 8.062], [2.994, 7.885, 5.785], [4.203, 7.93, 9.858], [2.746, 0.541, 9.981], [4.2, 3.584, 12.035], [8.932, 0.849, 6.601], [0.023, 9.318, 11.974], [9.318, 9.075, 5.283], [3.603, 5.219, 6.862], [0.397, 2.699, 6.854], [4.455, 2.186, 7.249], [5.073, 0.924, 6.412], [5.23, 3.901, 10.832], [0.69, 5.818, 11.157], [5.297, 2.321, 8.648], [10.45, 8.149, 7.391], [1.056, 3.74, 7.962], [7.706, 6.742, 14.634], [9.045, 8.014, 8.22], [8.076, 9.159, 7.643], [2.01, 5.63, 23.759], [6.569, 4.905, 18.084], [9.005, 5.63, 23.755], [9.059, 8.705, 18.441], [7.482, 7.67, 19.024], [3.674, 5.593, 19.654], [8.657, 4.985, 16.851], [7.168, 8.474, 15.529], [8.999, 2.821, 23.815], [2.004, 0.38, 23.765], [0.256, 1.672, 23.393], [0.26, 0.418, 21.809], [9.162, 2.952, 17.329], [9.012, 9.509, 22.295], [9.01, 0.382, 23.766], [0.256, 3.145, 22.006], [3.758, 6.92, 23.391], [5.282, 1.819, 19.883], [1.957, 9.737, 20.124], [5.507, 8.07, 23.818], [7.087, 5.834, 19.763], [5.503, 0.38, 23.751], [1.843, 8.493, 18.467], [7.265, 0.413, 21.808], [2.008, 4.258, 22.287], [8.977, 4.921, 19.996], [4.07, 1.613, 17.665], [1.87, 5.974, 15.835], [5.462, 3.103, 18.459], [5.367, 9.568, 20.043], [9.003, 4.256, 22.289], [7.243, 5.666, 21.809], [0.386, 5.45, 19.528], [3.911, 0.444, 19.639], [5.771, 1.789, 15.176], [5.5, 4.26, 22.291], [2.01, 2.822, 23.816], [5.248, 6.902, 19.839], [2.007, 8.072, 23.817], [2.066, 6.846, 19.603], [2.638, 3.61, 15.906], [2.066, 1.689, 19.287], [7.262, 8.391, 22.006], [9.711, 2.171, 19.035], [5.503, 5.628, 23.769], [9.207, 9.79, 20.107], [3.745, 0.411, 21.804], [1.263, 1.435, 16.612], [5.508, 9.502, 22.288], [5.5, 2.82, 23.816], [7.117, 2.365, 17.475], [3.758, 8.387, 21.998], [1.366, 8.615, 16.479], [3.752, 1.671, 23.385], [0.139, 10.404, 15.943], [3.754, 3.134, 21.99], [5.472, 4.415, 20.174], [7.257, 6.92, 23.393], [0.26, 8.391, 21.996], [0.262, 5.668, 21.804], [7.25, 3.14, 21.996], [0.258, 0.7, 19.771], [0.26, 6.924, 23.387], [2.009, 9.508, 22.289], [3.762, 5.664, 21.807], [5.407, 8.311, 18.436], [7.038, 10.228, 14.554], [1.978, 4.421, 20.197], [7.253, 1.674, 23.387], [9.012, 8.07, 23.818], [3.844, 6.654, 17.675], [9.959, 0.559, 14.095], [3.658, 9.346, 18.162], [6.526, 9.808, 17.154], [7.081, 5.386, 16.266], [5.267, 8.42, 14.2], [8.88, 1.054, 16.437], [9.161, 3.633, 13.665], [3.703, 5.359, 16.382], [1.498, 7.676, 14.75], [8.989, 8.886, 16.356], [1.021, 4.313, 15.713], [10.365, 7.274, 18.657], [8.445, 7.886, 12.334], [5.361, 4.197, 16.087], [5.61, 10.046, 12.986], [4.966, 3.719, 13.456], [2.805, 7.423, 13.348], [7.021, 0.861, 16.23], [7.382, 3.911, 14.723], [10.239, 7.115, 14.17], [3.647, 4.143, 18.14], [9.927, 3.269, 15.386], [1.351, 9.643, 14.277], [0.269, 9.974, 18.129], [2.458, 2.407, 17.617]]}, "structure_after_r2SCAN": {"cell_angstrom": [10.5, 10.5, 29.0], "elements": "Si Si O O O Si O Si Si O O Si O O Si O O O O O O Si O O Si Si Si Si O O O Si O O O O Si O Si O O O O O Si O O O Si O O Si O Si O O Si O O O Si O Si O O O O O Si O Si O O O O Hf O Hf O Hf O O Hf O Hf Hf O O Hf O O O Hf O Hf O Hf O O O Hf O Hf O Hf Hf O Hf O O O O O O O O O O O O Hf O O O O Hf Hf O O Hf O O O Hf Hf Hf O Hf O O Hf O O O O O Ti O O Ti Ti Sn O Ti O O O Sn O O Ti O O O O O O Ti", "tags": "011011000100011110110110101111011001110111111100100100111010000011000100212111112222122221121212211111221112212111212121221212121222212221112211111111111111111111111111", "positions_angstrom": [[5.265, 9.789, 6.237], [7.492, 5.799, 9.251], [0.65, 4.453, 13.623], [4.364, 3.748, 6.642], [8.573, 5.284, 10.34], [1.17, 4.612, 12.087], [2.082, 4.79, 7.293], [4.171, 7.804, 8.251], [0.012, 1.104, 6.964], [6.046, 8.984, 11.388], [4.382, 6.175, 7.97], [0.307, 8.926, 5.973], [2.952, 1.602, 7.447], [0.356, 4.209, 17.513], [9.055, 9.03, 11.248], [8.492, 2.344, 12.537], [8.732, 5.255, 12.845], [5.263, 8.869, 7.615], [0.099, 3.578, 11.311], [6.182, 1.264, 12.155], [6.665, 4.502, 8.763], [5.41, 7.624, 10.849], [1.821, 2.938, 9.17], [0.81, 10.486, 6.076], [0.451, 10.422, 12.995], [8.231, 9.89, 6.21], [4.276, 7.148, 13.539], [8.757, 6.781, 13.369], [2.774, 4.54, 11.963], [3.641, 10.166, 12.413], [0.596, 0.721, 8.462], [5.693, 3.283, 14.634], [1.373, 0.985, 12.22], [3.448, 6.298, 5.601], [4.139, 8.991, 5.311], [8.341, 10.504, 11.174], [2.842, 0.766, 11.564], [7.386, 2.371, 10.178], [2.056, 1.378, 8.78], [4.94, 6.71, 12.128], [9.237, 8.333, 9.805], [6.157, 7.115, 16.636], [6.505, 6.834, 9.975], [4.319, 6.1, 14.764], [10.098, 4.815, 10.318], [3.596, 2.151, 11.703], [1.498, 8.148, 5.182], [10.365, 4.466, 8.769], [7.63, 1.436, 11.486], [6.758, 9.815, 5.551], [2.825, 8.132, 7.392], [6.136, 3.26, 9.635], [8.307, 6.558, 8.062], [2.994, 7.885, 5.785], [4.152, 7.945, 9.85], [2.723, 0.502, 9.957], [4.118, 3.618, 11.937], [8.932, 0.849, 6.601], [0.006, 9.32, 11.9], [9.318, 9.075, 5.283], [3.603, 5.219, 6.862], [0.397, 2.699, 6.854], [4.455, 2.186, 7.249], [5.073, 0.924, 6.412], [5.202, 3.933, 10.785], [0.617, 5.856, 11.127], [5.297, 2.321, 8.648], [10.45, 8.149, 7.391], [1.056, 3.74, 7.962], [7.58, 6.74, 14.522], [9.045, 8.014, 8.22], [8.076, 9.159, 7.643], [1.734, 5.566, 23.598], [6.349, 4.87, 17.935], [8.73, 5.566, 23.594], [8.816, 8.676, 18.313], [7.25, 7.631, 18.904], [3.431, 5.535, 19.51], [8.464, 4.978, 16.708], [6.981, 8.443, 15.406], [8.723, 2.756, 23.654], [1.729, 0.315, 23.604], [-0.019, 1.607, 23.232], [-0.015, 0.354, 21.648], [8.961, 2.934, 17.198], [8.736, 9.445, 22.134], [8.735, 0.317, 23.605], [-0.02, 3.08, 21.845], [3.482, 6.855, 23.23], [5.043, 1.772, 19.715], [1.694, 9.688, 19.978], [5.232, 8.005, 23.657], [6.841, 5.796, 19.62], [5.227, 0.315, 23.59], [1.602, 8.454, 18.344], [6.99, 0.348, 21.647], [1.733, 4.193, 22.126], [8.72, 4.87, 19.829], [3.851, 1.58, 17.482], [1.755, 5.991, 15.707], [5.243, 3.059, 18.295], [5.115, 9.521, 19.894], [8.727, 4.191, 22.128], [6.968, 5.602, 21.648], [0.13, 5.42, 19.391], [3.677, 0.402, 19.486], [5.613, 1.726, 15.007], [5.225, 4.195, 22.13], [1.734, 2.758, 23.654], [5.003, 6.858, 19.697], [1.732, 8.008, 23.656], [1.836, 6.794, 19.427], [2.441, 3.603, 15.781], [1.854, 1.634, 19.138], [6.986, 8.326, 21.845], [9.513, 2.167, 18.895], [5.227, 5.563, 23.608], [8.952, 9.772, 19.954], [3.47, 0.346, 21.642], [1.043, 1.41, 16.486], [5.233, 9.437, 22.127], [5.224, 2.756, 23.654], [6.922, 2.348, 17.32], [3.483, 8.322, 21.837], [1.143, 8.578, 16.359], [3.477, 1.606, 23.224], [-0.05, 10.357, 15.828], [3.479, 3.07, 21.829], [5.226, 4.364, 20.006], [6.981, 6.855, 23.232], [-0.015, 8.326, 21.835], [-0.014, 5.603, 21.643], [6.974, 3.076, 21.835], [0.021, 0.665, 19.624], [-0.015, 6.859, 23.226], [1.734, 9.444, 22.128], [3.486, 5.599, 21.646], [5.174, 8.26, 18.301], [6.958, 10.212, 14.427], [1.722, 4.376, 20.035], [6.978, 1.609, 23.226], [8.737, 8.006, 23.657], [3.667, 6.612, 17.53], [9.827, 0.518, 13.973], [3.42, 9.301, 18.018], [6.324, 9.783, 17.013], [6.88, 5.36, 16.146], [5.135, 8.442, 14.128], [8.708, 1.057, 16.305], [9.031, 3.652, 13.591], [3.533, 5.326, 16.243], [1.399, 7.695, 14.621], [8.79, 8.885, 16.233], [0.845, 4.345, 15.617], [10.119, 7.255, 18.548], [8.38, 7.928, 12.28], [5.177, 4.111, 15.97], [5.537, 10.099, 12.924], [4.838, 3.732, 13.37], [2.719, 7.425, 13.24], [6.863, 0.828, 16.107], [7.233, 3.871, 14.613], [10.133, 7.115, 14.1], [3.431, 4.104, 17.991], [9.785, 3.268, 15.275], [1.285, 9.672, 14.202], [0.03, 9.947, 17.992], [2.245, 2.371, 17.475]]}, "run_times": ["melt and quench of 2 cells with the learned potential PET-MAD, 64 runs (168 atoms): 2,200 to 5,316 s each on 4 vCPUs (AMD EPYC, Intel Xeon).", "r²SCAN relaxation, 128 runs (168 atoms): 105 to 1,274 s each on 16 vCPUs (AMD EPYC, Intel Xeon).", "HSE06 single point, 4 runs (168 atoms): 670 to 1,073 s each on 16 vCPUs (AMD EPYC, Intel Xeon)."]}